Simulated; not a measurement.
{"formula": "CuS6Br2", "space_group": "P-1", "property": "refractive index and optical absorption", "method": {"name": "r²SCAN+rVV10 by independent particles, moved to HSE06's gap, without excitons, local fields, phonons or spin–orbit coupling", "program": "dft", "known_error": "We have no test on magnets, and in our tests on 54 other crystals with direct gaps over 1.2 eV, it missed the refractive index measured below the gap by 3% on average."}, "notes": ["The onsets share the error of HSE06's gap. In our tests on 44 magnetic insulators of 3d metals, HSE06 missed the measured gap, mostly an edge of absorption, by 0.7 eV on average, and was usually too wide.", "The remaining notes are on the crystal's structure and ground state.", "r²SCAN binds monovalent Cu in halides too weakly against divalent Cu and the metal, by 0.3 to 0.5 eV for each Cu atom in our tests against measurement. So it makes the real CuCl, CuBr and CuI unstable, and halides with less Cu too stable.", "Without a U, the gap in r²SCAN+rVV10 of a compound with moments on an open d shell can be several times too narrow.", "r²SCAN+rVV10 can choose the wrong magnetic order, or give one to a crystal that really has none."], "caution": "Some of these results are doubtful; see the notes after them.", "values": {"refractive_index_at_long_wavelengths": 2.56, "electronic_permittivity": 6.53, "refractive_index_at_589_nm": 2.63, "refractive_index_at_589_nm_by_polarisation": {"at 8° from a": 2.24, "at 17° from b": 2.6, "at 41° from c": 3.0}, "birefringence_at_long_wavelengths": 0.546, "birefringence_at_589_nm": 0.759, "abbe_number": null, "onset_of_direct_absorption_at_1_per_μm_eV": 1.58, "onset_above_band_gap_eV": 0.05, "onset_of_direct_absorption_at_10_per_μm_eV": 1.77, "direct_absorption_at_589_nm_per_μm": 2.8, "efficiency_of_an_ideal_solar_cell_0.5_μm_thick_by_direct_absorption_percent": 28.9}, "structure": {"cell": {"a": 4.007, "b": 7.354, "c": 7.632, "alpha": 65.2, "beta": 87.94, "gamma": 84.71}, "sites": [["Cu", "1a", 0, 0, 0], ["S", "2i", 0.0812, 0.5147, 0.7431], ["S", "2i", 0.14, 0.2434, 0.4873], ["S", "2i", 0.1319, 0.721, 0.2872], ["Br", "2i", 0.44, 0.8467, 0.8657]], "relaxed_in": "r²SCAN+rVV10", "starting_structure": "a calculated one from the Alexandria database"}, "ground_state": {"method": "r²SCAN+rVV10", "program": "dft", "energy_above_hull_meV_per_atom": 31, "magnetic_order": "antiferromagnetic"}, "notes_on_the_results": {"notes": ["Every transition is moved up by 0.93 eV, which makes the least direct gap 1.55 eV, as in HSE06. The band gap in HSE06 is 1.53 eV, and without phonons nothing is absorbed between the two.", "The transition across r²SCAN+rVV10's least direct gap is forbidden or nearly so: its Kane energy 2|p|²/m is under 0.01 eV. The first transition at that point whose mean Kane energy is 1 eV or more lies 2.24 eV higher.", "The polarisations' onsets lie close together: their spread, from where one reaches 1 per μm to where all do, is 0.04 eV.", "Up to 9 eV, the mean ε₂, smoothed by 0.1 eV, has peaks of 3.2 at 1.8 eV, 8.6 at 5.2 eV and 5.6 at 6.2 eV.", "Light of 589 nm lies above the direct gap, so the index there is the real part of a complex one, which we haven't tested and which can change fast with the wavelength. The mean index rises by 0.8617 from 656 to 486 nm, for an Abbe number of 1.9, which doesn't count, since the crystal absorbs at or near those wavelengths.", "Sunlight (AM1.5G) offers 28.1 mA/cm² above the band gap of 1.53 eV, of which a film 500 nm thick on a mirror, with no reflection at its front, absorbs 25.6. With only the radiative loss of a perfect absorber with that gap, a film's efficiency would be 28.9%. That is as uncertain as the absorption near the edge.", "The shift exceeds the gap that it corrects, so the strength of the absorption near the edge is uncertain. Where that absorption is strong, the index is uncertain too, even at long wavelengths. In a magnet one shift for all transitions is crude, and those within an ion's own shell, which colour many such crystals, are missing. Local fields would lower the index and the absorption most for light polarised perpendicular to its layers. In our tests on four layered semiconductors, that index less the one within the layers was 0.2 to 0.6 too high, so a large birefringence may be half the real one, and a small one many times too small or of the wrong sign."]}, "run_times": {"this_property": ["HSE06 single point with band energies (18 atoms, 20 k-points, bands at 7 k-points, spin-polarised): 52 s on 16 vCPUs (Intel Xeon).", "r²SCAN+rVV10 single point with independent-particle optics (18 atoms, 100 k-points, 50-point k-mesh for the optics, 145 bands, k·p interpolation between the k-points, spin-polarised): 75 s on 16 vCPUs (AMD EPYC).", "r²SCAN+rVV10 single point with independent-particle optics (18 atoms, 100 k-points, 1 k-point for the optics, 27 empty bands, spin-polarised): 43 s on 16 vCPUs (Intel Xeon).", "Together these used 45 vCPU-minutes."]}}